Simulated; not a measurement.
{"formula": "Hf3Ir5B2", "space_group": "P4/mbm", "property": "dilute substitutional solute", "of": {"solute": "Mg"}, "method": {"name": "r²SCAN supercell, relaxed in a fixed cell and corrected for its strain", "program": "dft", "known_error": "In pure non-magnetic metals, plain r²SCAN missed 22 measured heats of solution by 0.13 eV on average and up to 0.5, 32 changes of volume by 0.6 Å³ and up to 3.8, with transition metals' the worst, and 18 bindings with a vacancy by 0.07 eV and up to 0.2, and all three heats at saturation were 0.3 to 0.7 eV too high; no compound was checked."}, "notes": ["One atom of Mg took the place of one of B or Hf or Ir in a supercell of 60 atoms that repeats every 9.8 Å, and the atoms were relaxed in the fixed cell. Each of five unlike sites was calculated.", "An element's sites are numbered in the order in which the structure lists them.", "The values leave out spin–orbit coupling."], "values": {"heat_of_solution_from_its_element_eV": null, "heat_of_solution_at_saturation_eV": null, "change_of_volume_Å3_per_solute_atom": null}, "structure": {"cell": {"a": 9.236, "c": 3.376}, "sites": [["Hf", "2a", 0, 0, 0], ["Hf", "4g", 0.1761, 0.6761, 0], ["Ir", "2c", 0, 0.5, 0.5], ["Ir", "8j", 0.0727, 0.2202, 0.5], ["B", "4g", 0.3812, 0.8812, 0]], "relaxed_in": "r²SCAN", "starting_structure": "a measured one from the Crystallography Open Database"}, "ground_state": {"method": "r²SCAN", "program": "dft", "energy_above_hull_meV_per_atom": 83, "magnetic_order": "none"}, "notes_on_the_results": {"notes": ["With the Mg on B, a check fails. The crystal itself has a lower form, into which the defect lets it relax. With the atom put back, the supercell of 60 atoms relaxes to 10 meV per atom under the crystal, or 0.60 eV in all. There B has moved furthest, by 0.39 Å, and to within 0.1 Å the space group is C2. It seems to shift the Fermi level of so small a supercell, which can make its energy far too high. With the Mg on Hf1, a check fails. The crystal itself has a lower form, into which the defect lets it relax. With the atom put back, the supercell of 60 atoms relaxes to 9 meV per atom under the crystal, or 0.53 eV in all. There B has moved furthest, by 0.38 Å, and to within 0.1 Å the space group is P-1. In a metal, so small a gain may come from the sampling of k-points. With the Mg on Hf2, a check fails. The crystal itself has a lower form, into which the defect lets it relax. With the atom put back, the supercell of 60 atoms relaxes to 10 meV per atom under the crystal, or 0.58 eV in all. There B has moved furthest, by 0.41 Å, and to within 0.1 Å the space group is C2. In a metal, so small a gain may come from the sampling of k-points. With the Mg on Ir1, a check fails. The crystal itself has a lower form, into which the defect lets it relax. With the atom put back, the supercell of 60 atoms relaxes to 10 meV per atom under the crystal, or 0.58 eV in all. There B has moved furthest, by 0.41 Å, and to within 0.1 Å the space group is C2. In a metal, so small a gain may come from the sampling of k-points. It seems to shift the Fermi level of so small a supercell, which can make its energy far too high. So the numbers below are only as calculated, and none counts as a value.", "Its heat of solution on B is −0.48 eV, counted from hcp Mg (space group P6_3/mmc), so dissolving it gives off heat. By these energies the host lies above a mixture of other phases, and so can't grow in equilibrium. The conditions that those would set stand in for its growth, with a chemical potential, counted from the element at 0 K, of −0.94 eV for B. The heat would be −0.43 eV on Hf1, −0.10 eV on Hf2, 0.13 eV on Ir1 and 0.66 eV on Ir2. At saturation the heat on B is 0.27 eV, with chemical potentials, counted from the elements at 0 K, of −0.75 eV for Mg and −0.94 eV for B, in equilibrium with solid HfB₂ from the Materials Project, solid Hf₂Ir₆B (structure by analogy) and solid MgHfIr₂ from the Materials Project. That heat depends on how stable solid Hf₂Ir₆B really is, for which only a predicted structure was used. The higher the heat at saturation, the less dissolves. The host lies 83 meV per atom above its competing phases of other formulas, and is taken as level with them for the chemical potentials, which is a convention: setting them by the host and some of those phases could move a heat by many times that much.", "With the Mg on B, relaxing moves the nearest atoms: 6 Ir by 0.18 to 0.29 Å outwards; 1 Hf by 0.05 Å outwards. The Mg ends 0.05 Å off the site, and as nearest neighbours has 6 Ir at 2.48 to 2.58 Å, 1 B at 2.71 Å and 3 Hf at 2.78 to 2.82 Å. By the cell's stress and the host's bulk modulus, each atom of Mg would swell the crystal by 9.7 Å³, or 67% of a mean atom's volume. For the fixed cell's strain, 0.06 eV has been taken off its energy there. For a large misfit, larger cells changed the heats by up to 0.2 eV in our three tests, and may change them by more. The solute is set against the supercell relaxed without it, which lies 0.60 eV under the undistorted crystal. This state has no moments, and no run started with one on the solute.", "With the Mg on Ir2, a check fails. The crystal itself has a lower form, into which the defect lets it relax. With the atom put back, the supercell of 60 atoms relaxes to 10 meV per atom under the crystal, or 0.60 eV in all. There B has moved furthest, by 0.39 Å, and to within 0.1 Å the space group is C2. That bears only on a much dearer site's figure.", "No site between the atoms was calculated. Each cell was relaxed again after the Mg had been pushed 0.3 Å off its place, so that no symmetry could hold it. That lowered the cell's energy by 0.82 eV for the lone Mg on Ir1, and the results above are for that form. That relaxation also gained 0.02 eV for the lone Mg on Hf1 and 0.08 eV for the lone Mg on Hf2, but a later run or check failed there, so the results above leave that out. A lower form may still have been missed. Zero-point motion and the entropy of vibrations are left out."]}, "run_times": {"this_property": ["Choice of a supercell: 2 s on 16 vCPUs (AMD EPYC).", "r²SCAN single point, 27 runs: from 26 s (20 atoms, 525 k-points) to 12 min (60 atoms, 175 k-points) on 16 vCPUs, summing to 95 min.", "r²SCAN relaxation in a fixed cell, 18 runs (60 atoms, 18 k-points): from 54 s (8 steps) to 6.0 min (13 steps) on 16 vCPUs, summing to 42 min.", "Together these used 37 vCPU-hours.", "Its runs, timed or not, include those on the perfect crystal, but not any shared ones behind its elements' energies and its competing phases."]}}